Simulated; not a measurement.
{"material": "amorphous Y₁O₁.₀₉N₀.₂₇ on 4H-SiC", "family": "amorphous insulators on GaN and silicon carbide", "design": {"channel": "4H-SiC", "host": "Y", "guest": null, "share": 0.3, "nitrogen": 0.2}, "what": "one cell of amorphous Y₁O₁.₀₉N₀.₂₇", "formula": "Y41N11O45", "method": "Quenched from the melt with the learned potential PET-MAD, which also gave the vibrations, and relaxed with its cell in r²SCAN (our DFT code). The gap with vibrations is from one snapshot, so its difference from the gap at rest is noisy. A gap is at Γ. It passes over one filled level for every 20 anions, and up to as many empty ones that are spread over fewer than ten atoms. The optical permittivity is from r²SCAN in VASP.", "check_against_measurements": {"summary": "Barriers for holes were compared with 18 photoemission values from three groups, mostly of simple oxides on GaN. A change of insulator within one group's values was 0.63 eV off, against 1.03 eV for predicting no change, but among the metal oxides alone it was hardly better than predicting no change. Barriers for electrons failed the same check (1.6 eV off, no better than no change), and oxynitrides, the interface's own dipole and the other properties are unchecked.", "properties": {"barrier for holes": {"bar": "missed, with an error in a change of 0.63 eV, where 0.5 was allowed and predicting no change gives 1.03", "least_change_taken_as_resolved": "0.65 eV"}}, "failed": {"barrier for electrons": "an error in a change of 1.63 eV, against a bar of 0.50 and 1.60 for predicting no change"}}, "known_limit": "Against 12 measured cases on GaN and SiC, ten of this method's conduction edges were within about 0.8 eV, as often high as low. MgO's was about 3 eV too low, and that of an oxide of Al and Ti 1.5 eV too high. So a change in the barrier for electrons between insulators was no better than predicting none.", "caveats": ["By our own rule, a cell is partly crystallised if its cations' strongest Bragg peak is over half a perfect crystal's. Glassy ones have 0.15 to 0.4 of it, and some lie between.", "The hybrid's gaps of these glasses can miss those of real films by about 2 eV either way. Silica's is 9.9 eV against a measured 8.9 (Afanas'ev and Stesmans, 2000), and MgO's barriers on GaN are 2.3 eV for holes and 0.1 for electrons, against a measured 1.2 and 2.8 (Supardan and colleagues, 2019)."], "quench_ps": 13.8, "partly_crystallised": false, "density_g_cm3": 4.904, "optical_permittivity_zz": 4.448, "gap_ev": {"r2scan": 2.46, "hse06": 3.155, "dielectric_dependent_pbe0": 3.697, "dielectric_dependent_pbe0_with_vibrations": 3.57}, "cations": {"Y": {"anions_around": 5.829, "median_bond_angstrom": 2.291}}, "largest_force_left_ev_angstrom": 0.02, "structure_from_learned_potential": {"lattice_angstrom": [[11.507, 0.0, 0.0], [0.0, 11.507, 0.0], [0.0, 0.0, 11.507]], "sites_fractional": [["O", 0.934, 0.6528, 0.4647], ["O", 0.7724, 0.1861, 0.5549], ["O", 0.9998, 0.1928, 0.2462], ["N", 0.2837, 0.2832, 0.5724], ["Y", 0.6208, 0.1539, 0.6737], ["Y", 0.7043, 0.7142, 0.1488], ["O", 0.3258, 0.7981, 0.2331], ["Y", 0.2262, 0.1332, 0.0471], ["Y", 0.1698, 0.8525, 0.1067], ["O", 0.3595, 0.5299, 0.1534], ["O", 0.4649, 0.5564, 0.355], ["Y", 0.7338, 0.4086, 0.9869], ["N", 0.6354, 0.5672, 0.0495], ["O", 0.4669, 0.781, 0.5217], ["O", 0.9676, 0.0658, 0.7525], ["Y", 0.8644, 0.3614, 0.609], ["Y", 0.8316, 0.6959, 0.6293], ["O", 0.6613, 0.1661, 0.8781], ["Y", 0.0239, 0.4762, 0.8193], ["Y", 0.3331, 0.6707, 0.616], ["N", 0.1832, 0.5443, 0.7122], ["O", 0.1108, 0.7058, 0.2199], ["Y", 0.3381, 0.9409, 0.8444], ["N", 0.6453, 0.6683, 0.7129], ["Y", 0.0051, 0.609, 0.0931], ["Y", 0.5428, 0.6718, 0.8961], ["Y", 0.616, 0.4735, 0.6852], ["O", 0.2392, 0.0063, 0.4631], ["Y", 0.8611, 0.5088, 0.3492], ["O", 0.4987, 0.3183, 0.066], ["O", 0.4561, 0.0742, 0.7552], ["Y", 0.0943, 0.0482, 0.3303], ["Y", 0.3515, 0.108, 0.5867], ["Y", 0.9815, 0.7855, 0.3428], ["Y", 0.0853, 0.5516, 0.5395], ["Y", 0.1371, 0.8827, 0.5991], ["Y", 0.4764, 0.2139, 0.8977], ["N", 0.7113, 0.4705, 0.5091], ["Y", 0.989, 0.9137, 0.8748], ["N", 0.7426, 0.8478, 0.5213], ["O", 0.5118, 0.3082, 0.7217], ["Y", 0.8605, 0.9879, 0.5984], ["Y", 0.2768, 0.6239, 0.2904], ["Y", 0.8591, 0.1849, 0.8654], ["Y", 0.4502, 0.8832, 0.1172], ["O", 0.8402, 0.001, 0.9697], ["O", 0.9901, 0.3054, 0.7506], ["O", 0.2223, 0.0283, 0.7021], ["O", 0.6113, 0.769, 0.3007], ["O", 0.2013, 0.2991, 0.1396], ["O", 0.4413, 0.5101, 0.5933], ["N", 0.977, 0.398, 0.4598], ["O", 0.2231, 0.4777, 0.4028], ["O", 0.9599, 0.8336, 0.697], ["O", 0.3238, 0.8009, 0.9911], ["Y", 0.2342, 0.6596, 0.8795], ["Y", 0.6394, 0.9535, 0.3798], ["O", 0.9306, 0.5385, 0.6744], ["O", 0.2608, 0.7955, 0.7392], ["Y", 0.6965, 0.2767, 0.3797], ["O", 0.0122, 0.4609, 0.2223], ["N", 0.3941, 0.5453, 0.8682], ["O", 0.5143, 0.8541, 0.8304], ["O", 0.8359, 0.2481, 0.0467], ["Y", 0.8585, 0.0844, 0.1537], ["Y", 0.5901, 0.8595, 0.6528], ["O", 0.0023, 0.9453, 0.4677], ["O", 0.2853, 0.2682, 0.878], ["O", 0.4747, 0.988, 0.2811], ["O", 0.6184, 0.8353, 0.0389], ["O", 0.7538, 0.372, 0.7941], ["O", 0.9851, 0.9381, 0.2171], ["O", 0.0543, 0.1946, 0.9549], ["N", 0.2079, 0.7367, 0.4815], ["O", 0.1416, 0.5106, 0.9803], ["O", 0.5373, 0.0372, 0.5296], ["Y", 0.0094, 0.3259, 0.0836], ["Y", 0.5178, 0.1548, 0.1915], ["O", 0.7147, 0.9909, 0.7316], ["Y", 0.5921, 0.6468, 0.4541], ["N", 0.699, 0.1076, 0.264], ["Y", 0.3299, 0.4059, 0.7268], ["O", 0.872, 0.6727, 0.2227], ["Y", 0.3906, 0.3947, 0.4512], ["Y", 0.3564, 0.8797, 0.3952], ["Y", 0.6463, 0.9776, 0.9121], ["Y", 0.1277, 0.1765, 0.7759], ["N", 0.435, 0.0595, 0.0216], ["O", 0.0558, 0.7538, 0.9718], ["O", 0.9102, 0.4741, 0.9851], ["O", 0.2186, 0.0173, 0.1941], ["Y", 0.3077, 0.4208, 0.0203], ["O", 0.5111, 0.2944, 0.3301], ["O", 0.1605, 0.9816, 0.9412], ["Y", 0.5365, 0.4649, 0.1937], ["Y", 0.1057, 0.3443, 0.3372], ["O", 0.7247, 0.41, 0.2477]]}, "structure_after_r2scan": {"lattice_angstrom": [[11.481, 0.172, 0.124], [0.172, 11.6, 0.191], [0.124, 0.191, 11.497]], "sites_fractional": [["O", 0.9441, 0.6514, 0.4614], ["O", 0.7624, 0.2073, 0.5525], ["O", 0.9917, 0.1934, 0.2488], ["N", 0.2912, 0.2816, 0.5766], ["Y", 0.6146, 0.1511, 0.668], ["Y", 0.6988, 0.7094, 0.1511], ["O", 0.3263, 0.7935, 0.2294], ["Y", 0.2276, 0.1336, 0.0439], ["Y", 0.17, 0.8515, 0.1043], ["O", 0.3525, 0.5184, 0.1584], ["O", 0.4653, 0.553, 0.3511], ["Y", 0.7367, 0.4193, 0.9903], ["N", 0.6274, 0.5695, 0.0528], ["O", 0.4664, 0.7855, 0.5244], ["O", 0.965, 0.0707, 0.752], ["Y", 0.8626, 0.3688, 0.613], ["Y", 0.8203, 0.6779, 0.6187], ["O", 0.6623, 0.1589, 0.8665], ["Y", 0.0279, 0.4733, 0.8222], ["Y", 0.334, 0.6687, 0.6201], ["N", 0.1876, 0.5442, 0.7131], ["O", 0.1091, 0.7054, 0.2199], ["Y", 0.3366, 0.9413, 0.8394], ["N", 0.6411, 0.6709, 0.7269], ["Y", 0.0076, 0.6099, 0.0948], ["Y", 0.5322, 0.6764, 0.9041], ["Y", 0.6119, 0.4812, 0.6978], ["O", 0.2373, 0.0056, 0.4569], ["Y", 0.8616, 0.5139, 0.3544], ["O", 0.499, 0.3152, 0.067], ["O", 0.4465, 0.0826, 0.7516], ["Y", 0.0933, 0.046, 0.3246], ["Y", 0.3494, 0.1029, 0.5789], ["Y", 0.9739, 0.7879, 0.3395], ["Y", 0.0895, 0.5493, 0.5408], ["Y", 0.138, 0.8819, 0.5952], ["Y", 0.48, 0.2143, 0.8982], ["N", 0.7263, 0.5113, 0.527], ["Y", 0.9922, 0.9157, 0.8719], ["N", 0.7459, 0.844, 0.5189], ["O", 0.5181, 0.3131, 0.7246], ["Y", 0.862, 0.9741, 0.6011], ["Y", 0.2751, 0.6228, 0.2913], ["Y", 0.8562, 0.1909, 0.8653], ["Y", 0.448, 0.8878, 0.1155], ["O", 0.8424, 0.0029, 0.9686], ["O", 0.9905, 0.3076, 0.7508], ["O", 0.2171, 0.026, 0.6954], ["O", 0.609, 0.7662, 0.3037], ["O", 0.1991, 0.2925, 0.1421], ["O", 0.4469, 0.5116, 0.588], ["N", 0.9776, 0.3976, 0.4625], ["O", 0.2227, 0.4727, 0.4031], ["O", 0.9648, 0.8375, 0.6968], ["O", 0.3285, 0.7974, 0.9874], ["Y", 0.2331, 0.6591, 0.879], ["Y", 0.6357, 0.9457, 0.3801], ["O", 0.9384, 0.5385, 0.6775], ["O", 0.2621, 0.7967, 0.7385], ["Y", 0.708, 0.2609, 0.3688], ["O", 0.0124, 0.4601, 0.2227], ["N", 0.3971, 0.5431, 0.8643], ["O", 0.5149, 0.8614, 0.8328], ["O", 0.831, 0.251, 0.0471], ["Y", 0.8601, 0.0817, 0.148], ["Y", 0.5903, 0.8555, 0.6546], ["O", 0.0016, 0.9424, 0.4618], ["O", 0.2858, 0.2713, 0.8809], ["O", 0.4718, 0.9851, 0.2796], ["O", 0.6196, 0.8376, 0.0428], ["O", 0.7541, 0.3796, 0.8039], ["O", 0.9899, 0.94, 0.2097], ["O", 0.0528, 0.199, 0.9572], ["N", 0.215, 0.7344, 0.4797], ["O", 0.1434, 0.513, 0.9809], ["O", 0.5402, 0.0385, 0.5274], ["Y", 0.0047, 0.324, 0.0896], ["Y", 0.5144, 0.1531, 0.1944], ["O", 0.7108, 0.9851, 0.725], ["Y", 0.5825, 0.6429, 0.4547], ["N", 0.699, 0.1007, 0.2618], ["Y", 0.333, 0.4019, 0.7281], ["O", 0.8697, 0.6768, 0.2213], ["Y", 0.3939, 0.3935, 0.452], ["Y", 0.3517, 0.8723, 0.3907], ["Y", 0.6511, 0.9739, 0.9087], ["Y", 0.1261, 0.1737, 0.776], ["N", 0.4354, 0.0626, 0.0216], ["O", 0.0614, 0.7567, 0.9719], ["O", 0.9122, 0.4796, 0.9897], ["O", 0.2212, 0.0111, 0.1892], ["Y", 0.3078, 0.4179, 0.0224], ["O", 0.5168, 0.2909, 0.3324], ["O", 0.1615, 0.987, 0.9377], ["Y", 0.534, 0.4602, 0.1944], ["Y", 0.1078, 0.3444, 0.3387], ["O", 0.726, 0.416, 0.2585]]}, "run_times": ["r²SCAN and HSE06 on the channel's crystal in our DFT code (8 atoms): 8 s on 16 vCPUs (Intel Xeon).", "melt, quench and vibrations of the glass with PET-MAD, 6 runs (97 atoms): 2,168 to 2,797 s each on 4 vCPUs (AMD EPYC).", "r²SCAN relaxation of the glass in our DFT code, 6 runs (97 atoms): 116 to 589 s each on 16 vCPUs (AMD EPYC, Intel Xeon).", "levels of the glass in our DFT code, once with HSE06 and twice with dielectric-dependent PBE0, 6 runs (97 atoms): 223 to 347 s each on 16 vCPUs (AMD EPYC).", "melt and quench of the insulator on the channel with PET-MAD, 10 runs (271 atoms): 733 to 3,732 s each on 16 vCPUs (AMD EPYC, Intel Xeon).", "r²SCAN relaxation of the stack in our DFT code, 10 runs (367 atoms): 246 to 896 s each on 16 vCPUs (Intel Xeon)."]}